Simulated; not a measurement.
{"formula": "Na2MgPo2", "space_group": "Ibam", "property": "spin–orbit splittings at the band edges", "method": {"name": "r²SCAN with spin–orbit coupling", "program": "our DFT code", "known_error": "In our tests on 11 semiconductors with no atom heavier than tellurium, r²SCAN's split-off energies were typically 5% under the measured ones (in Carrier and Wei, arXiv:cond-mat/0403409), while its gaps are usually too narrow, and its spin splittings have had only one test against measurement (Sakano et al., arXiv:1205.3005)."}, "notes": ["The bands, and so the gap, were made self-consistent with spin–orbit coupling, with no atom moved.", "The crystal has an inversion, which with time reversal keeps every level twofold, so no band's spins are split.", "The remaining notes are on the crystal's structure and ground state.", "Nearly all the compounds of Po from which the hull is built are copies of like elements' compounds, so a missing competing phase is likelier than usual.", "Without spin–orbit coupling, the gap in r²SCAN+rVV10 of a compound of Pb, Bi or Po can be far wider than the real one, as it is in PbTe and Bi₂Te₃.", "With spin–orbit coupling a gap in r²SCAN+rVV10 is usually too narrow, so it needn't be nearer the real one than the gap without."], "values": {"r²SCAN_gap_without_the_coupling_eV": 1.74, "r²SCAN_gap_with_the_coupling_eV": 1.09, "valence_top_at": "Γ", "conduction_bottom_at": "Γ", "valence_spin_splitting_meV": 0, "valence_spin_splitting_coefficient_α_eV_Å": 0, "conduction_spin_splitting_meV": 0, "conduction_spin_splitting_coefficient_α_eV_Å": 0}, "structure": {"cell": {"a": 7.615, "b": 12.732, "c": 6.727}, "sites": [["Na", "8j", 0.1488, 0.3696, 0], ["Mg", "4a", 0, 0, 0.25], ["Po", "8j", 0.2273, 0.1231, 0]], "relaxed_in": "r²SCAN+rVV10", "starting_structure": "a guess, made by putting other elements into another crystal's structure, with its cell estimated from like compounds, by learned potentials and a fit to DFT's volumes"}, "ground_state": {"method": "r²SCAN+rVV10", "program": "our DFT code", "energy_above_hull_meV_per_atom": 0, "magnetic_order": "none"}, "repeats": [{"of": "a study of the band edges with spin–orbit coupling", "report": ["VASP calculated the crystal again in r²SCAN with spin–orbit coupling, self-consistently and with no atom moved. VASP's levels were taken at the k-points of our DFT code's edges. The bands without the coupling are our DFT code's.", "Band gap with the coupling: 1.13 eV, direct, at Γ.", "Without the coupling, the valence edge at Γ has three levels within 283 meV. With it, the second pair of levels there lies 177 meV lower than the first, and the third 1.15 eV lower. The closest fit to one threefold level has a split-off energy of 1.05 eV. That doesn't count as a value, since without the coupling another level lies 607 meV lower, and the coupling here may be strong enough to mingle the two.", "Without the coupling, the conduction edge isn't a threefold level that lies clear of the other bands, so it gets no split-off energy.", "The crystal has an inversion, which with time reversal keeps every level twofold, so no band's spins are split."]}], "notes_on_the_results": {"notes": ["Without the coupling, the valence edge at Γ has three levels within 283 meV. With it, the second pair of levels there lies 176 meV lower than the first, and the third 1.17 eV lower. The closest fit to one threefold level has a split-off energy of 1.07 eV. That doesn't count as a value, since without the coupling another level lies 607 meV lower, and the coupling here may be strong enough to mingle the two.", "Without the coupling, the conduction edge isn't a threefold level that lies clear of the other bands, so it gets no split-off energy."]}, "run_times": {"this_property": ["Our DFT code, r²SCAN single point, 2 runs (10 atoms): 12 s (32 k-points) and 26 s (135 k-points) on 4 vCPUs (Intel Xeon).", "Our DFT code, r²SCAN single point with band energies, 4 runs (10 atoms, 32 k-points): from 18 s (bands at 9 k-points) to 33 s (bands at 57 k-points) on 4 vCPUs (Intel Xeon), summing to 91 s.", "Our DFT code, r²SCAN+SOC single point with band energies (10 atoms, 32 k-points, with a search for the band edges over many further k-points): 3.6 min on 16 vCPUs (Intel Xeon).", "Together these used 66 vCPU-minutes."]}}